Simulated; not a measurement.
{"formula": "Sr3ZrV2O9", "space_group": "C2", "property": "band gap and magnetic moments under pressure", "method": {"name": "r²SCAN+U (U = 1 eV on V), from cells of slightly less and more volume with the shape and atoms relaxed, at 0 K", "program": "dft", "known_error": "In our tests of r²SCAN on nine mostly stiff crystals without moments, the gap's dE/d ln V was on average 1.0 eV from the measured one and its dE/dP 7 meV per GPa, though a soft crystal's error per GPa can be many times that, and those tests say nothing of a magnet's slopes."}, "notes": ["The remaining notes are on the crystal's structure and ground state.", "r²SCAN+U can choose the wrong magnetic order, or give one to a crystal that really has none.", "A U can give moments to a compound with one d electron that really has none, as it does the metal SrVO₃, and VO₂, whose ions really pair.", "With a U, an order of the d orbitals can distort a crystal far more than it really does."], "caution": "Some of these results are doubtful; see the notes after them.", "structure": {"cell": {"a": 9.733, "b": 5.561, "c": 6.856, "beta": 90.95}, "sites": [["Sr", "2a", 0, 0, 0], ["Sr", "4c", 0.1658, 0.4996, 0.327], ["Zr", "2b", 0, 0.9988, 0.5], ["V", "4c", 0.1665, 0.4971, 0.8409], ["O", "2a", 0, 0.5125, 0], ["O", "4c", 0.0868, 0.2521, 0.6805], ["O", "4c", 0.0898, 0.7326, 0.6737], ["O", "4c", 0.1701, 0.9962, 0.3249], ["O", "4c", 0.2499, 0.2827, 0.0049]], "relaxed_in": "r²SCAN+U (U = 1 eV on V)", "starting_structure": "a calculated one from the Alexandria database"}, "values": {"gap_slope_with_pressure_meV_per_GPa": null, "gap_slope_with_log_volume_eV": null, "least_direct_gap_slope_with_log_volume_eV": null, "log_moment_slope_with_log_volume": 0.68, "hydrostatic_bulk_modulus_GPa": 164}, "ground_state": {"method": "r²SCAN+U", "program": "dft", "energy_above_hull_meV_per_atom": 20, "band_gap_eV": 0.73, "magnetic_order": "antiferromagnetic"}, "notes_on_the_results": {"notes": ["With 2% less and more volume (steps of 0.02 in ln V), and the shape and atoms relaxed, in the same magnetic order, the pressure changes by +3.48 and −3.09 GPa, which is a bulk modulus of 164 GPa. Each 1% of volume changes a by 0.33%, b by 0.33% and c by 0.34%, and the angles too.", "The r²SCAN+U gap changes by −91 meV when squeezed and by +104 meV when stretched. Those make no single slope. The squeezed side alone gives a dE/d ln V of 4.53 eV and the stretched side 5.20, and neither counts as a result.", "The least direct gap changes by −84 meV when squeezed and by +98 meV when stretched. Those make no single slope. The squeezed side alone gives a dE/d ln V of 4.21 eV and the stretched side 4.88, and neither counts as a result.", "The integral of the spin density's size, which is 0.16 μB per atom, changes by −1.36% when squeezed and by +1.34% when stretched, so d ln m/d ln V is 0.68.", "The remaining notes are on the crystal's structure and ground state.", "The crystal's relaxation began in space group P-3m1 with 15 atoms in the primitive cell, and didn't keep that symmetry."]}, "run_times": {"this_property": ["r²SCAN+U relaxation in a fixed cell, 7 runs (30 atoms, 120 k-points, spin-polarised): from 1.8 min (3 steps) to 4.2 min (7 steps) on 16 vCPUs (AMD EPYC), summing to 23 min.", "r²SCAN+U single point with band energies, 3 runs (30 atoms, 120 k-points, spin-polarised): from 63 s (bands at 34 k-points) to 83 s (bands at 56 k-points) on 16 vCPUs (AMD EPYC), summing to 3.7 min.", "Together these used 7.0 vCPU-hours."]}}